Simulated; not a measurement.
{"formula": "Na2In2GeSe6", "space_group": "Cc", "property": "relaxed structure and ground state", "method": {"name": "PBE", "program": "dft", "in_general": "The crystal is relaxed with density functional theory in a plane-wave PAW code, using PBE, a GGA functional, with spin. DFT starts from a learned potential's guess (PET-MAD or PET-OMat) where that lies near the starting structure, and from the starting structure too where the guess goes far. A few collinear magnetic orders are tried wherever a moment survives, and the relaxation keeps the starting symmetry unless such an order lowers it. All this is at 0 K, for perfectly ordered crystals, without zero-point energy, spin–orbit coupling, a Hubbard U or long-range dispersion forces."}, "structure": {"cell": {"a": 12.856, "b": 8.407, "c": 13.097, "beta": 108.52}, "sites": [["Na", "4a", 0, 0.0741, 0], ["Na", "4a", 0.2206, 0.2918, 0.678], ["In", "4a", 0.0403, 0.4193, 0.3166], ["In", "4a", 0.3594, 0.0571, 0.0138], ["Ge", "4a", 0.2949, 0.2206, 0.2574], ["Se", "4a", 0.0222, 0.2779, 0.4877], ["Se", "4a", 0.2162, -0.0007, 0.82], ["Se", "4a", 0.2187, 0.2416, 0.0675], ["Se", "4a", 0.253, 0.4561, 0.341], ["Se", "4a", 0.4195, 0.1999, 0.6318], ["Se", "4a", 0.4904, 0.2266, 0.306]], "relaxed_in": "PBE", "starting_structure": "a measured one from the Crystallography Open Database", "before_relaxation": {"space_group": "Cc", "cell": {"a": 12.707, "b": 8.116, "c": 12.76, "beta": 108.7}, "sites": [["Na", "4a", 0, 0.0736, 0], ["Na", "4a", 0.2173, 0.317, 0.6601], ["In", "4a", 0.0325, 0.4233, 0.3082], ["In", "4a", 0.3487, 0.0663, 0.0032], ["Ge", "4a", 0.2877, 0.2244, 0.2525], ["Se", "4a", 0.0147, 0.2762, 0.4789], ["Se", "4a", 0.208, 0.006, 0.8069], ["Se", "4a", 0.2128, 0.2582, 0.0606], ["Se", "4a", 0.2452, 0.4588, 0.341], ["Se", "4a", 0.4122, 0.1953, 0.6214], ["Se", "4a", 0.4817, 0.2344, 0.2987]]}}, "values": {"volume_Å3_per_atom": 30.5, "density_g_per_cm3": 4.07, "formation_energy_eV_per_atom": -0.696, "band_gap_eV": 1.41, "least_direct_gap_eV": 1.42, "magnetic_order": "none"}, "measured": ["Measured at an unlisted temperature: a = 12.707 Å, b = 8.116 Å, c = 12.760 Å and β = 108.70° (Zhou et al., Dalton Transactions, 2016; COD 7038848). The relaxed volume is 7.7% larger. In the measured cell, the relaxed fractional coordinates put every atom within 0.26 Å of its measured place."], "notes_on_the_results": {"notes": ["Relaxed Na₂In₂GeSe₆: space group Cc, 22 atoms in the primitive cell, 30.50 Å³ per atom, 4.07 g/cm³", "Neighbours: Na1 has 5 Se at 2.97 to 3.21 Å [distorted NaSe₅ trigonal bipyramid]. Na2 has 4 Se at 2.91 to 3.09 Å [NaSe₄, with angles of 96 to 122°]. In1 and In2 have 4 Se at 2.61 to 2.67 Å [InSe₄ tetrahedron, angles 92 to 116°]. Ge has 4 Se at 2.37 to 2.40 Å [GeSe₄ tetrahedron, angles 103 to 117°]. Se1 and Se5 have 2 In at 2.61 to 2.63 Å (99 to 102° apart) and 2 Na at 2.91 to 2.98 Å. Se2, Se3 and Se6 have 1 Ge at 2.37 to 2.39 Å, 1 In at 2.64 to 2.66 Å (Ge–Se–In 98 to 103°) and 1 Na at 3.01 to 3.09 Å. Se4 has 1 Ge at 2.40 Å, 1 In at 2.67 Å and 2 Na at 2.94 and 3.21 Å. The shortest In–Ge distance is 3.80 Å, Na–Ge 3.83 Å and In–In 3.99 Å.", "DFT ends in this structure both from the starting structure and from a learned potential's guess.", "Formation energy: −0.696 eV per atom, from bcc Na (space group Im-3m), tetragonal In (space group I4/mmm), Ge (space group Fd-3m) and trigonal Se (space group P3_121).", "Magnetism: no moments survive from a start with parallel spins.", "Band gap (PBE): 1.41 eV, indirect, from a point near k = (0, 0.17, 0) to Γ. At their nearest, the two edges' k-points lie 0.12 Å⁻¹ apart. The least direct gap is 1.42 eV, at Γ. Here k is in the reciprocal axes of the conventional cell."]}, "run_times": {"this_calculation": ["The learned potential PET-MAD, first guess at the structure, which DFT may not use (22 atoms): 12 s on 4 vCPUs (AMD EPYC).", "PBE single point, 2 runs (22 atoms, 18 k-points, spin-polarised): 39 to 40 s each on 4 vCPUs (AMD EPYC).", "PBE single point (22 atoms, 64 k-points): 46 s on 16 vCPUs (Intel Xeon).", "PBE relaxation, 2 runs (22 atoms): 19 s (15 k-points, 6 steps) and 39 s (18 k-points, 7 steps) on 16 vCPUs (AMD EPYC).", "PBE single point with band energies (22 atoms, 18 k-points, bands at 50 k-points): 20 s on 16 vCPUs (AMD EPYC).", "PBE single point with band energies (22 atoms, 18 k-points, bands at 14 k-points): 33 s on 4 vCPUs (AMD EPYC).", "Together these used 41 vCPU-minutes."]}}